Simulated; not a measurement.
{"formula": "Na3MnF6", "space_group": "P2_1/c", "property": "a calculation that gave no result", "of": {"calculation": "magnetocrystalline anisotropy", "settings": {"functional": "r2SCAN", "self-consistent": false}}, "method": {"name": "magnetocrystalline anisotropy, for the crystal as relaxed in r²SCAN+U (U = 1.7 eV on Mn)", "program": "dft"}, "notes": ["The remaining notes are on the crystal's structure and ground state.", "In our tests on five chlorides and bromides, the gap in r²SCAN with a U was up to 1.5 eV too narrow. We have tested no fluoride, whose gap may be several eV too narrow.", "r²SCAN+U can choose the wrong magnetic order, or give one to a crystal that really has none."], "caution": "The crystal's structure or ground state is in some doubt; see the notes after the results.", "structure": {"cell": {"a": 5.409, "b": 5.65, "c": 9.596, "beta": 122.46}, "sites": [["Na", "2a", 0, 0, 0], ["Na", "4e", 0.2669, 0.0608, 0.7528], ["Mn", "2d", 0.5, 0, 0.5], ["F", "4e", 0.1391, 0.0599, 0.2628], ["F", "4e", 0.2816, 0.6754, 0.0609], ["F", "4e", 0.4034, 0.2217, 0.0694]], "relaxed_in": "r²SCAN+U (U = 1.7 eV on Mn)", "starting_structure": "a measured one from the Crystallography Open Database"}, "ground_state": {"method": "r²SCAN+U", "program": "dft", "energy_above_hull_meV_per_atom": 0, "magnetic_order": "ferromagnetic", "kind_of_order_is_decided_in_this_method": false}, "notes_on_the_results": {"notes": ["The anisotropy is not settled, since second variation comes out unstable, and self-consistent runs alone aren't made for an order of so low a symmetry. The finest k-mesh has 40 points, with a smearing of 0.05 eV. An unstable response may be the method's fault, or the calculated collinear order may be no minimum.", "The remaining notes are on the crystal's structure and ground state.", "The magnetic order is undecided, since the lowest states are too close to rank with confidence."]}, "run_times": {"this_calculation": ["r²SCAN single point with force-theorem magnetic anisotropy, stopped by an error, 3 runs (20 atoms, 40 k-points, spin-polarised): 33 to 54 s each on 16 vCPUs (AMD EPYC), summing to 2.1 min.", "r²SCAN single point (20 atoms, 40 k-points, spin-polarised): 43 s on 4 vCPUs (AMD EPYC).", "pymatgen, Ewald sums of magnetic dipoles: 1 s on 4 vCPUs (Intel Xeon).", "Together these used 37 vCPU-minutes."]}}